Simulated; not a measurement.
{"formula": "CuNiP2O7", "space_group": "P-1", "property": "relaxed structure and formation energy", "method": {"name": "r²SCAN+U (U = 3 eV on Cu and 2.4 eV on Ni)", "program": "dft", "known_error": "On oxides, oxysalts and halides of mono- and divalent Cu in our tests, each left out of the fit of its elements' energies, it missed measured formation enthalpies by 0.02 eV per atom on average. Its competing phases and elements may have used any of our builds. Put on one zero, their energies agreed within 0.13 meV per atom in nine of ten, but about one magnetic run in fifty ended in another state."}, "notes": ["A learned potential took the relaxation's first steps, and DFT finished it. No distortion of lower symmetry was looked for, except any that an order of spins or orbitals brings, so the crystal may be unstable against one.", "The hull is built from a list of measured and predicted phases of these elements, in the same method. Most of those were relaxed by a learned potential and then loosely by DFT, which in a few left the potential's cell as it was.", "The energies of the metals with a U, and of O₂, F₂ and Cl₂, each have a shift that is fitted to measured formation enthalpies.", "A label such as P1 counts that element's sites, in the structure's order.", "The formation energy is relative to Cu's fitted energy, Ni's fitted energy, black P (measured enthalpies usually start from red P or else from white P, which lies higher) and O₂'s fitted energy.", "Its gap is called direct or indirect in the zone of the magnetic cell, which is twice as large as the crystal's primitive cell and folds its bands.", "In our tests on ten oxides and oxychlorides of divalent Cu, the gap in r²SCAN with a U missed measured ones by 0.4 eV on average, and was from 1.0 too narrow to 0.4 too wide.", "r²SCAN+U can choose the wrong magnetic order, or give one to a crystal that really has none.", "Where Cu is beyond divalent, the gap and the moments can be false: r²SCAN with a U gave both to LaCuO₃, whose films are paramagnetic metals (Wang et al., arXiv:2504.07369, 2025)."], "caution": "Some of these results are doubtful; see the notes after them.", "values": {"formation_energy_eV_per_atom": -2.017, "energy_above_hull_meV_per_atom": 0, "band_gap_eV": 2.31, "gap_is_direct": false, "least_direct_gap_eV": 2.35, "density_g_per_cm3": 4.2, "volume_Å3_per_atom": 10.64, "magnetic_order": "antiferromagnetic", "kind_of_order_is_decided_in_this_method": true, "net_moment_μB_per_formula_unit": 0.0, "dimensions_of_bonding": 3, "is_polar": false, "nearest_neighbours_Å": {"P–O": 1.5, "Cu–O": 1.94, "Ni–O": 2.03}, "neighbours": {"Cu": "5 O (4 at 1.94 to 2.03 and 1 at 2.48 Å) [1 more O at 2.87 Å]", "Ni": "6 O at 2.03 to 2.16 Å [NiO₆ octahedron, angles 76 to 110°]", "P1 and P2": "4 O at 1.50 to 1.59 Å", "O1, O3 and O5": "1 P at 1.53 to 1.54 Å, 1 Cu at 1.94 to 2.03 Å and 1 Ni at 2.04 to 2.16 Å", "O2": "1 P at 1.52 Å and 2 Ni at 2.03 and 2.10 Å", "O4": "1 P at 1.50 Å and 1 Cu at 1.96 Å (P–O–Cu 149°)", "O6": "2 P at 1.59 Å (141° apart)", "O7": "1 P at 1.50 Å, 1 Ni at 2.06 Å (P–O–Ni 155°) and 1 Cu at 2.48 Å"}, "shortest_distances_of_other_pairs_Å": {"Cu–Ni": 3.08, "Ni–Ni": 3.24, "Cu–Cu": 3.96}, "lowest_mixture_of_other_formulas": [{"formula": "Cu2P2O7", "space_group": "C2/c", "share_of_atoms": 0.5, "formation_energy_eV_per_atom": -1.918, "structure_is_from": "the Materials Project"}, {"formula": "Ni2P2O7", "space_group": "P2_1/c", "share_of_atoms": 0.5, "formation_energy_eV_per_atom": -2.1, "structure_is_from": "the Materials Project"}], "energy_above_that_mixture_meV_per_atom": -8}, "structure": {"cell": {"a": 5.344, "b": 6.333, "c": 7.364, "alpha": 81.36, "beta": 87.87, "gamma": 71.8}, "sites": [["Cu", "2i", 0.2319, 0.3415, 0.3144], ["Ni", "2i", 0.1621, 0.8415, 0.8537], ["P", "2i", 0.2724, 0.3022, 0.8777], ["P", "2i", 0.319, 0.8109, 0.4123], ["O", "2i", 0.1005, 0.5472, 0.8217], ["O", "2i", 0.1025, 0.1494, 0.927], ["O", "2i", 0.1495, 0.0479, 0.3312], ["O", "2i", 0.1988, 0.6312, 0.3917], ["O", "2i", 0.4035, 0.8062, 0.6107], ["O", "2i", 0.4071, 0.2298, 0.6912], ["O", "2i", 0.4723, 0.2827, 0.0222]], "relaxed_in": "r²SCAN+U (U = 3 eV on Cu and 2.4 eV on Ni)", "before_relaxation": {"source": "a guess, made by putting other elements into another crystal's structure, and relaxing or resizing it with learned potentials", "space_group": "P-1", "cell": {"a": 5.338, "b": 6.3, "c": 7.371, "alpha": 81.5, "beta": 88.44, "gamma": 71.64}, "sites": [["Cu", "2i", 0.2311, 0.3401, 0.3144], ["Ni", "2i", 0.163, 0.8414, 0.8548], ["P", "2i", 0.274, 0.301, 0.8808], ["P", "2i", 0.319, 0.8113, 0.4091], ["O", "2i", 0.1022, 0.5475, 0.8253], ["O", "2i", 0.1034, 0.148, 0.9293], ["O", "2i", 0.1471, 0.0492, 0.328], ["O", "2i", 0.199, 0.6316, 0.3879], ["O", "2i", 0.4033, 0.8076, 0.6065], ["O", "2i", 0.4104, 0.2277, 0.6963], ["O", "2i", 0.4732, 0.2797, 0.0277]]}}, "notes_on_the_results": {"notes": ["Through its 5 O, Cu shares edges with 2 Ni, and corners with 5 P. Through its 6 O, Ni shares edges with 2 Cu and 1 Ni, and corners with 6 P. Through its 4 O, P1 shares corners with 2 Cu, 4 Ni and 1 P (P–O–P 141°). Through its 4 O, P2 shares corners with 3 Cu, 2 Ni and 1 P (P–O–P 141°).", "Another structure of this formula, one from OQMD in space group C2, lies 20 meV per atom above the crystal.", "The relaxed crystal is itself among the listed phases, one built by analogy with a form of CuZnP₂O₇.", "Occupations of the d shells' natural orbitals, out of 1 for each spin, with U = 3 eV on Cu and 2.4 eV on Ni: Cu, majority 1.00 × 3, 0.99 × 2 and minority 1.00 × 3, 0.99, 0.27; Ni, majority 1.00 × 4, 0.99 and minority 1.00 × 3, 0.12, 0.10.", "The electrons with a U may settle in several states, and this is the lowest that a search found in this cell."]}, "run_times": {"relaxation_and_ground_state": ["The learned potential PET-OMat, first guess at the structure, which DFT may not use (22 atoms): 11 s on 4 vCPUs (AMD EPYC).", "r²SCAN+U single point, 47 runs (spin-polarised): from 7 s (22 atoms, 32 k-points, light settings) to 50 s (44 atoms, 96 k-points) on 16 vCPUs, summing to 10 min.", "r²SCAN+U single point (22 atoms, 32 k-points, light settings): 12 s on 4 vCPUs (Intel Xeon).", "r²SCAN+U search for the lowest filling of the orbitals (22 atoms, 12 k-points, spin-polarised, light settings): 91 s on 4 vCPUs (Intel Xeon).", "r²SCAN+U search for the lowest filling of the orbitals (44 atoms, 8 k-points, spin-polarised, light settings): 16 s on 16 vCPUs (Intel Xeon).", "r²SCAN+U relaxation (22 atoms, 48 k-points, spin-polarised, 6 steps): 20 s on 16 vCPUs (AMD EPYC).", "r²SCAN+U single point with band energies, 2 runs (44 atoms, 96 k-points, spin-polarised): 85 s (bands at 69 k-points) and 95 s (bands at 14 k-points) on 16 vCPUs.", "Together these used 3.9 vCPU-hours."]}}